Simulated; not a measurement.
{"formula": "Nd4Si2O7S3", "space_group": "I4_1/amd", "property": "electric field gradients and quadrupole couplings", "method": {"name": "r²SCAN", "program": "our DFT code", "known_error": "In our tests on 74 crystals, 83 quadrupole couplings of various elements lay typically 10% from the measured ones, and within 25% four times in five, though small ones can be far off."}, "notes": ["The gradients are for atoms at rest. Vzz is the tensor's principal value of largest size. A coupling is the size of eQVzz/h, for the isotope's tabulated quadrupole moment Q (Stone, IAEA, INDC(NDS)-0833, 2021). A site's number counts its element's sites in the structure's order.", "Any hyperfine field from the 4f moments of Nd is left out.", "The remaining notes are on the crystal's structure and ground state.", "Nd is calculated as trivalent, with its 4f electrons held in the core, so their moment and levels are left out. Its PAW file is pslibrary's, regenerated with an added f projector that was set by agreement with VASP.", "The gap in r²SCAN is usually too narrow, but the 4f levels that are left out, above all Pr's and Tb's, can really lie inside a wide gap, and make the real one narrower still."], "caution": "Some of these results are doubtful; see the notes after them.", "structure": {"origin_choice": 2, "cell": {"a": 11.975, "c": 14.17}, "sites": [["Nd", "16g", 0.1714, 0.4214, 0.875], ["Nd", "16h", 0, 0.0126, 0.3423], ["Si", "16h", 0, 0.1257, 0.0973], ["O", "8e", 0, 0.25, 0.1452], ["O", "16h", 0, 0.0232, 0.1741], ["O", "32i", 0.1186, 0.1094, 0.0433], ["S", "4a", 0, 0.75, 0.125], ["S", "4b", 0, 0.25, 0.375], ["S", "16f", 0.3512, 0, 0]], "relaxed_in": "r²SCAN", "starting_structure": "a calculated one from the Materials Project"}, "values": {"sites": {"Nd1": {"Vzz_1e21_V_per_m2": null}, "Nd2": {"Vzz_1e21_V_per_m2": null}, "Si": {"Vzz_1e21_V_per_m2": -2.61, "asymmetry": 0.95}, "O1": {"Vzz_1e21_V_per_m2": 7.61, "asymmetry": 0.17, "Vzz_axis": "at right angles to c", "isotope": "17O", "quadrupole_coupling_size_MHz": 4.71, "highest_NQR_line_MHz": 1.41}, "O2": {"Vzz_1e21_V_per_m2": 3.9, "asymmetry": 0.56, "Vzz_axis": "towards a neighbouring Si", "isotope": "17O", "quadrupole_coupling_size_MHz": 2.42, "highest_NQR_line_MHz": 0.687}, "O3": {"Vzz_1e21_V_per_m2": 4.21, "asymmetry": 0.38, "Vzz_axis": "towards a neighbouring Si", "isotope": "17O", "quadrupole_coupling_size_MHz": 2.61, "highest_NQR_line_MHz": 0.761}, "S1": {"Vzz_1e21_V_per_m2": -5.34, "asymmetry": 0.0, "isotope": "33S", "quadrupole_coupling_size_MHz": 8.97, "highest_NQR_line_MHz": 4.48}, "S2": {"Vzz_1e21_V_per_m2": -4.63, "asymmetry": 0.0, "isotope": "33S", "quadrupole_coupling_size_MHz": 7.77, "highest_NQR_line_MHz": 3.89}, "S3": {"Vzz_1e21_V_per_m2": 3.68, "asymmetry": 0.09, "isotope": "33S", "quadrupole_coupling_size_MHz": 6.18, "highest_NQR_line_MHz": 3.09}}}, "ground_state": {"method": "r²SCAN", "program": "our DFT code", "energy_above_hull_meV_per_atom": 0, "magnetic_order_without_4f_moments": "none"}, "notes_on_the_results": {"notes": ["In 10²¹ V/m², Vzz comes out as +7.19 (asymmetry 0.88) at Nd1 and −14.7 (asymmetry 0.02) at Nd2. That isn't given as a value, since the 4f electrons are frozen as a round shell, which leaves out their own gradient.", "By Löwdin's projections, O1's p orbital along the axis of Vzz holds 1.59 electrons, and the two across it 1.79 each on average; O2's p orbital along the axis of Vzz holds 1.64 electrons, and the two across it 1.73 each on average; O3's p orbital along the axis of Vzz holds 1.63 electrons, and the two across it 1.73 each on average. These counts move charge from anions to cations, so they compare only between sites with like neighbours, and to about 0.03 electron. In our tests an imbalance of under 0.2 electron followed the gradient poorly.", "Where the asymmetry is near 1, Vzz's sign and axis say little."]}, "run_times": {"this_property": ["Our DFT code, r²SCAN single point with electric field gradients (64 atoms, 75 k-points): 29 s on 16 vCPUs (AMD EPYC).", "Our DFT code, r²SCAN single point (64 atoms, 75 k-points): 35 s on 16 vCPUs (AMD EPYC).", "Together these used 17 vCPU-minutes."]}}